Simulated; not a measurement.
{"material": "monolayer SnSe on Pb(111)", "family": "contacts to monolayer semiconductors", "design": {"channel": "SnSe", "contact": "Pb", "face": null}, "system": "monolayer SnSe on Pb(111)", "channel": "SnSe", "contact": "Pb", "contact_structure": "fcc", "contact_face": "(111)", "method": "One unstrained sheet on a slab of the contact, relaxed in r²SCAN+rVV10 by our DFT code, with 0.1 eV of Gaussian smearing, from a structure that the learned potential PET-MAD had chosen and relaxed. The free sheet's HSE06 band edges, with spin–orbit shifts from r²SCAN in VASP, are placed by the electrostatic potential at the sheet's innermost atoms. The values are the cells' weighted mean.", "check_against_measurements": {"summary": "Against published spectra of 18 monolayers on clean conductors (such as those of Bruix et al.), hole barriers were 0.20 eV off (root mean square, and 0.64 at worst), and the change from one channel to another 0.13 eV off, while three monolayer transistors' electron barriers (Xing et al. and Liu et al.) were 0.16 to 0.63 eV under the calculated ones. The change from one contact to another is much less sure: in those spectra it was 0.23 eV off, no better than predicting no change (0.20), and in devices, mostly of thicker flakes that were calculated as one sheet, it was 0.34 eV off against 0.42, a gain that rests on one laboratory's series, with only 5 of 14 large calculated changes measured at half their size or more. One more measured contact gave no result, as its relaxation didn't settle. A later comparison, with one spectrum each of MoSSe, WSSe, PtTe₂, phosphorene, arsenene and PbI₂ (such as that of Sakano et al.), was worse: their hole barriers were 0.38 eV off (0.73 for phosphorene), and a change of channel 0.41 eV, against 0.73 for predicting none. Beyond those, only the dichalcogenides of Mo and W, PtSe₂, InSe and GaSe were compared. The other properties, the metallic compounds and most of the other contacts weren't.", "properties": {"electron barrier": {"bar": "missed, with an error of 0.23 eV in a change of contact in spectra, against 0.20 for predicting no change, though it met the bar in devices and, over all the spectra, for a change of channel", "least_change_taken_as_resolved": "0.45 eV"}, "hole barrier": {"bar": "missed, with an error of 0.23 eV in a change of contact in spectra, against 0.20 for predicting no change, though it met the bar in devices and, over all the spectra, for a change of channel", "least_change_taken_as_resolved": "0.45 eV"}}, "failed": {"a barrier's change between two contacts, against spectra": "an error in a change of 0.23 eV, against a bar of 0.40 and 0.20 for predicting no change, though it beat that against devices"}}, "limits": "This is an ideal, clean and static contact to an undoped sheet, unlike a metal that is evaporated straight onto one. The free sheet's edges are moved rigidly, which leaves out the contact's screening of the gap and the mixing of their states. Barriers read from transistors can be far lower. Only pure Fe, Co and Ni have spin, and no charge density wave is looked for, though a contact's free top layer can relax into one. The sheet can shift one thin slab's work function by up to about 0.3 eV.", "definitions": "The electron barrier is the sheet's conduction edge less the Fermi level, and the hole barrier the Fermi level less its valence edge. The spacing is between the two facing planes of atoms. The work of separation parts the two without letting either relax.", "free_sheet": {"structure": "puckered", "lattice_A": [4.163, 4.5], "ionisation_energy_eV": 4.752, "electron_affinity_eV": 3.206}, "values": {"electron_barrier_eV": 0.552, "hole_barrier_eV": 0.994, "work_function_of_slab_underside_eV": 3.826, "vacuum_level_change_on_adding_sheet_eV": 0.09, "rigid_work_of_separation_J_per_m2": 0.498, "spacing_between_outer_planes_A": 3.254}, "cells": [{"contact_thickness": "4 planes", "contact_strains": [0.0374, -0.0289], "area_A2": 74.94, "weight": 0.5, "values": {"electron_barrier_eV": 0.658, "hole_barrier_eV": 0.887, "work_function_of_slab_underside_eV": 3.958, "vacuum_level_change_on_adding_sheet_eV": 0.074, "rigid_work_of_separation_J_per_m2": 0.492, "spacing_between_outer_planes_A": 3.26}, "largest_force_eV_per_A": 0.016, "structure_from_learned_potential": {"cell_A": [[0.0, 9.0, 0.0], [-8.326, -4.5, 0.0], [0.0, 0.0, 28.752]], "symbols": ["Sn", "Sn", "Se", "Se", "Sn", "Sn", "Se", "Se", "Sn", "Sn", "Se", "Se", "Sn", "Sn", "Se", "Se", "Pb", "Pb", "Pb", "Pb", "Pb", "Pb", "Pb", "Pb", "Pb", "Pb", "Pb", "Pb", "Pb", "Pb", "Pb", "Pb", "Pb", "Pb", "Pb", "Pb", "Pb", "Pb", "Pb", "Pb", "Pb", "Pb", "Pb", "Pb"], "positions_A": [[-4.8, -0.629, 18.793], [-2.724, 1.63, 21.752], [-4.798, -0.26, 21.496], [-2.712, 1.969, 19.04], [-4.79, 3.866, 18.833], [-2.718, 6.132, 21.729], [-4.799, 4.252, 21.532], [-2.728, 6.466, 18.996], [-0.644, -0.632, 18.824], [1.442, 1.639, 21.743], [-0.635, -0.255, 21.515], [1.448, 1.962, 19.019], [-0.624, 3.855, 18.807], [1.442, 6.124, 21.733], [-0.636, 4.247, 21.513], [1.442, 6.474, 19.011], [-0.108, -0.073, 15.56], [-1.261, 3.169, 15.524], [-3.674, 0.561, 15.598], [-6.039, -2.011, 15.546], [-2.46, 6.354, 15.578], [-4.831, 3.8, 15.514], [-7.212, 1.239, 15.579], [-6.74, 3.214, 12.779], [-7.93, -2.572, 12.779], [-1.982, -0.643, 12.779], [-4.361, 5.786, 12.779], [-0.793, 5.143, 12.779], [-3.172, 2.572, 12.779], [-5.551, 0.0, 12.779], [-5.154, 1.929, 9.739], [-6.344, 5.143, 9.739], [-0.396, 7.072, 9.739], [-2.775, 4.5, 9.739], [-7.533, -0.643, 9.739], [-1.586, 1.286, 9.739], [-3.965, -1.286, 9.739], [-3.568, 0.643, 7.0], [-4.758, 3.857, 7.0], [-7.137, 1.286, 7.0], [-1.19, 3.214, 7.0], [-5.947, -1.929, 7.0], [0.0, 0.0, 7.0], [-2.379, 6.429, 7.0]]}, "structure_after_dft": {"cell_A": [[0.0, 9.0, 0.0], [-8.326, -4.5, 0.0], [0.0, 0.0, 28.752]], "symbols": ["Sn", "Sn", "Se", "Se", "Sn", "Sn", "Se", "Se", "Sn", "Sn", "Se", "Se", "Sn", "Sn", "Se", "Se", "Pb", "Pb", "Pb", "Pb", "Pb", "Pb", "Pb", "Pb", "Pb", "Pb", "Pb", "Pb", "Pb", "Pb", "Pb", "Pb", "Pb", "Pb", "Pb", "Pb", "Pb", "Pb", "Pb", "Pb", "Pb", "Pb", "Pb", "Pb"], "positions_A": [[-4.796, -0.628, 18.754], [-2.711, 1.6, 21.693], [-4.792, -0.273, 21.471], [-2.703, 1.961, 18.992], [-4.789, 3.852, 18.8], [-2.709, 6.117, 21.682], [-4.791, 4.25, 21.497], [-2.713, 6.462, 18.961], [-0.638, -0.636, 18.778], [1.453, 1.623, 21.68], [-0.625, -0.264, 21.478], [1.461, 1.96, 18.97], [-0.622, 3.861, 18.78], [1.452, 6.096, 21.693], [-0.633, 4.239, 21.495], [1.447, 6.463, 18.982], [-0.016, -0.066, 15.505], [-1.159, 3.183, 15.483], [-3.572, 0.574, 15.529], [-5.938, -2.02, 15.51], [-2.34, 6.361, 15.564], [-4.721, 3.825, 15.483], [-7.076, 1.255, 15.549], [-6.74, 3.214, 12.725], [-7.93, -2.572, 12.725], [-1.982, -0.643, 12.725], [-4.361, 5.786, 12.725], [-0.793, 5.143, 12.725], [-3.172, 2.572, 12.725], [-5.551, 0.0, 12.725], [-5.154, 1.929, 9.832], [-6.344, 5.143, 9.832], [-0.396, 7.072, 9.832], [-2.775, 4.5, 9.832], [-7.533, -0.643, 9.832], [-1.586, 1.286, 9.832], [-3.965, -1.286, 9.832], [-3.568, 0.643, 7.096], [-4.758, 3.857, 7.096], [-7.137, 1.286, 7.096], [-1.19, 3.214, 7.096], [-5.947, -1.929, 7.096], [0.0, 0.0, 7.096], [-2.379, 6.429, 7.096]]}}, {"contact_thickness": "5 planes", "contact_strains": [0.0374, -0.0289], "area_A2": 74.94, "weight": 0.5, "values": {"electron_barrier_eV": 0.445, "hole_barrier_eV": 1.1, "work_function_of_slab_underside_eV": 3.694, "vacuum_level_change_on_adding_sheet_eV": 0.106, "rigid_work_of_separation_J_per_m2": 0.504, "spacing_between_outer_planes_A": 3.248}, "largest_force_eV_per_A": 0.023, "structure_from_learned_potential": {"cell_A": [[0.0, 9.0, 0.0], [-8.326, -4.5, 0.0], [0.0, 0.0, 31.585]], "symbols": ["Sn", "Sn", "Se", "Se", "Sn", "Sn", "Se", "Se", "Sn", "Sn", "Se", "Se", "Sn", "Sn", "Se", "Se", "Pb", "Pb", "Pb", "Pb", "Pb", "Pb", "Pb", "Pb", "Pb", "Pb", "Pb", "Pb", "Pb", "Pb", "Pb", "Pb", "Pb", "Pb", "Pb", "Pb", "Pb", "Pb", "Pb", "Pb", "Pb", "Pb", "Pb", "Pb", "Pb", "Pb", "Pb", "Pb", "Pb", "Pb", "Pb"], "positions_A": [[-12.318, 4.577, 21.656], [-10.236, 6.861, 24.557], [-12.313, 4.967, 24.343], [-10.236, 7.182, 21.823], [-12.314, 9.078, 21.621], [-10.242, 11.334, 24.573], [-12.319, 9.461, 24.335], [-10.236, 11.683, 21.85], [-8.142, 4.571, 21.653], [-6.074, 6.842, 24.556], [-8.155, 4.972, 24.35], [-6.082, 7.183, 21.814], [-8.159, 9.093, 21.627], [-6.075, 11.352, 24.585], [-8.151, 9.458, 24.328], [-6.066, 11.678, 21.87], [-0.077, -0.076, 18.379], [-1.302, 3.088, 18.401], [-3.698, 0.537, 18.414], [-6.04, -2.023, 18.434], [-2.465, 6.349, 18.432], [-4.842, 3.778, 18.38], [-7.274, 1.162, 18.46], [-6.74, 3.214, 15.606], [-7.93, -2.572, 15.606], [-1.982, -0.643, 15.606], [-4.361, 5.786, 15.606], [-0.793, 5.143, 15.606], [-3.172, 2.572, 15.606], [-5.551, 0.0, 15.606], [-5.154, 1.929, 12.713], [-6.344, 5.143, 12.713], [-0.396, 7.072, 12.713], [-2.775, 4.5, 12.713], [-7.533, -0.643, 12.713], [-1.586, 1.286, 12.713], [-3.965, -1.286, 12.713], [-3.568, 0.643, 9.753], [-4.758, 3.857, 9.753], [-7.137, 1.286, 9.753], [-1.19, 3.214, 9.753], [-5.947, -1.929, 9.753], [0.0, 0.0, 9.753], [-2.379, 6.429, 9.753], [-1.982, -0.643, 7.0], [-3.172, 2.572, 7.0], [-5.551, 0.0, 7.0], [-7.93, -2.572, 7.0], [-4.361, 5.786, 7.0], [-6.74, 3.214, 7.0], [-0.793, 5.143, 7.0]]}, "structure_after_dft": {"cell_A": [[0.0, 9.0, 0.0], [-8.326, -4.5, 0.0], [0.0, 0.0, 31.585]], "symbols": ["Sn", "Sn", "Se", "Se", "Sn", "Sn", "Se", "Se", "Sn", "Sn", "Se", "Se", "Sn", "Sn", "Se", "Se", "Pb", "Pb", "Pb", "Pb", "Pb", "Pb", "Pb", "Pb", "Pb", "Pb", "Pb", "Pb", "Pb", "Pb", "Pb", "Pb", "Pb", "Pb", "Pb", "Pb", "Pb", "Pb", "Pb", "Pb", "Pb", "Pb", "Pb", "Pb", "Pb", "Pb", "Pb", "Pb", "Pb", "Pb", "Pb"], "positions_A": [[-12.317, 4.566, 21.539], [-10.232, 6.838, 24.431], [-12.309, 4.957, 24.231], [-10.234, 7.174, 21.715], [-12.307, 9.078, 21.5], [-10.233, 11.31, 24.436], [-12.319, 9.451, 24.218], [-10.226, 11.692, 21.734], [-8.133, 4.577, 21.552], [-6.067, 6.823, 24.439], [-8.151, 4.964, 24.255], [-6.077, 7.18, 21.72], [-8.162, 9.071, 21.491], [-6.071, 11.324, 24.432], [-8.151, 9.445, 24.196], [-6.059, 11.685, 21.733], [-0.079, -0.063, 18.249], [-1.287, 3.098, 18.28], [-3.654, 0.568, 18.26], [-6.012, -2.017, 18.305], [-2.443, 6.357, 18.284], [-4.876, 3.769, 18.252], [-7.229, 1.195, 18.28], [-6.74, 3.214, 15.568], [-7.93, -2.572, 15.568], [-1.982, -0.643, 15.568], [-4.361, 5.786, 15.568], [-0.793, 5.143, 15.568], [-3.172, 2.572, 15.568], [-5.551, 0.0, 15.568], [-5.154, 1.929, 12.755], [-6.344, 5.143, 12.755], [-0.396, 7.072, 12.755], [-2.775, 4.5, 12.755], [-7.533, -0.643, 12.755], [-1.586, 1.286, 12.755], [-3.965, -1.286, 12.755], [-3.568, 0.643, 9.915], [-4.758, 3.857, 9.915], [-7.137, 1.286, 9.915], [-1.19, 3.214, 9.915], [-5.947, -1.929, 9.915], [0.0, 0.0, 9.915], [-2.379, 6.429, 9.915], [-1.982, -0.643, 7.248], [-3.172, 2.572, 7.248], [-5.551, 0.0, 7.248], [-7.93, -2.572, 7.248], [-4.361, 5.786, 7.248], [-6.74, 3.214, 7.248], [-0.793, 5.143, 7.248]]}}], "run_times": ["starting structure from the learned potential PET-MAD, 2 runs (44 to 51 atoms): 25 to 27 s each on 16 vCPUs (AMD EPYC).", "r²SCAN+rVV10 relaxation in our DFT code, 2 runs (44 to 51 atoms): 160 to 417 s each on 16 vCPUs (AMD EPYC, Intel Xeon).", "r²SCAN+rVV10 single point in our DFT code, 2 runs (44 to 51 atoms): 241 to 297 s each on 16 vCPUs (AMD EPYC, Intel Xeon).", "r²SCAN+rVV10 single points on the whole and its two parts in our DFT code (44 atoms): 46 s on 16 vCPUs (AMD EPYC).", "r²SCAN+rVV10 single points on the whole and its two parts in our DFT code (51 atoms): 251 s on 16 vCPUs (Intel Xeon)."]}